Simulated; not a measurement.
{"formula": "Rb6OsF12", "space_group": "R-3", "property": "magnetic ground state among collinear orders", "method": {"name": "r²SCAN", "program": "dft", "known_error": "On insulators without a U in our tests, it told rightly whether a magnet has a net moment or is an antiferromagnet in 124 of 135, missed measured ordered moments by 0.4 μB on average, and gave an order to 9 of 22 that really have none. Its competing phases and elements may have used any of our builds. Put on one zero, their energies agreed within 0.13 meV per atom in nine of ten, but about one magnetic run in fifty ended in another state."}, "notes": ["The moments are spins alone, and a site's is that within a sphere whose radius is about 0.4 of its atom's shortest bond. That holds only a third to three quarters of a 4d or 5d ion's spin.", "A label such as F1 counts that element's sites, in the structure's order.", "The values with spin–orbit coupling rest on a further run, with no atom moved and the spins started along c. All the others leave it out.", "The magnetic orders were compared without spin–orbit coupling, which is strong on Os, and can change which is lowest."], "caution": "Some of these results are doubtful; see the notes after them.", "structure": {"cell": {"a": 12.04, "c": 11.048}, "sites": [["Rb", "18f", 0.027, 0.2351, 0.6434], ["Os", "3a", 0, 0, 0], ["F", "18f", 0.0201, 0.1379, 0.9023], ["F", "18f", 0.0207, 0.2266, 0.3959]], "relaxed_in": "r²SCAN", "starting_structure": "a calculated one from the Alexandria database"}, "values": {"magnetic_order": "ferromagnetic", "kind_of_order_is_decided_in_this_method": false, "net_moment_μB_per_formula_unit": 4.0, "magnetisation_T": 0.1, "site_moments_μB": {"Os": 1.42, "F1": 0.12, "F2": 0.16}, "with_spin_orbit": {"sizes_of_spin_moments_μB": {"Os": 1.38, "F": 0.14}, "net_spin_moment_μB_per_formula_unit": 1.91}, "without_it_on_the_same_k_points": {"sizes_of_spin_moments_μB": {"Os": 1.42, "F": 0.14}, "net_spin_moment_μB_per_formula_unit": 4.0}, "list_of_orders": [{"order": "parallel spins", "energy_meV_per_magnetic_atom": 0}, {"order": "spins opposed in all of the Os–Os pairs at 7.87 Å", "energy_meV_per_magnetic_atom": 0.6}, {"order": "spins opposed in 1/3 of the Os–Os pairs at 7.87 Å", "energy_meV_per_magnetic_atom": 1.8}, {"order": "spins opposed in 2/3 of the Os–Os pairs at 7.87 Å", "energy_meV_per_magnetic_atom": 2.0}]}, "ground_state": {"method": "r²SCAN", "program": "dft", "energy_above_hull_meV_per_atom": 89}, "notes_on_the_results": {"notes": ["By their coarse meshes of k-points, the list's energies can be several meV off.", "The magnetic order is undecided, since the lowest states are too close to rank with confidence. One of them has opposed spins and no net moment, and the values are for another. The spins lie 7.9 Å or more apart and hardly couple, so they would be paramagnetic at all but the lowest temperatures.", "This is the lowest state found from seven collinear starts. The list's distances and energies, per Os, are from rougher runs with fewer k-points, on the structure relaxed from parallel spins. With the full k-points, and relaxed only where that promised a gain, the best other state lies 0.6 meV per Os higher. The list leaves out the state without moments, which lies at +1669.", "The Os ions lie on a symmetry axis and, by a rough count from the net moment, may have their d level partly filled. Uniform strains that split it led to no clearly lower state, but no run started from a Jahn–Teller distortion that alternates from ion to ion. So r²SCAN could have missed a gap that needs such a distortion, or an order of the orbitals or charges.", "Without a U, the gap in r²SCAN of a compound with moments on an open d shell can be several times too narrow."]}}